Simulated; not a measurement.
{"formula": "CrMn4Co10Ge5", "space_group": "R-3m", "property": "Bader charges", "method": {"name": "r²SCAN, with Bader's analysis of the density", "program": "our DFT code", "known_error": "In our tests on over 100 crystals, our DFT code's and VASP's mean charges of an element differed by 0.01 e in the median, and by about 0.3 e at most, in perchlorates, where our DFT code's match a calculation with all the electrons."}, "notes": ["Sites are numbered by element in the order of the structure's list, and are given only where an element's atoms differ by 0.05 e or more.", "A Bader charge is not an oxidation state: in a salt it's usually smaller, and in an alloy it also counts how the atoms share the space.", "Our own script averages the atoms' charges, and gives any maximum of the density on a bond between two like atoms of a non-metal or metalloid to those atoms.", "Electrons between the atoms, as in an electride, count as an atom's unless the density has a maximum there.", "The remaining notes are on the crystal's structure and ground state.", "r²SCAN can give a metal moments that are too large, or that the real one lacks, and can choose the wrong order."], "values": {"mean_charges_e": {"Cr": 0.77, "Mn": 0.6, "Co": -0.27, "Ge": -0.09}, "charges_of_unlike_sites_e": {"Co1": -0.27, "Co2": -0.26, "Co3": -0.25, "Co4": -0.32, "Co5": -0.26}, "mean_basin_volumes_Å3": {"Cr": 9.6, "Mn": 10.0, "Co": 11.4, "Ge": 13.2}}, "structure": {"cell": {"a": 4.021, "c": 49.243}, "sites": [["Cr", "3a", 0, 0, 0], ["Mn", "6c", 0, 0, 0.2], ["Mn", "6c", 0, 0, 0.4], ["Co", "6c", 0, 0, 0.0499], ["Co", "6c", 0, 0, 0.15], ["Co", "6c", 0, 0, 0.2501], ["Co", "6c", 0, 0, 0.3499], ["Co", "6c", 0, 0, 0.4499], ["Ge", "3b", 0, 0, 0.5], ["Ge", "6c", 0, 0, 0.1001], ["Ge", "6c", 0, 0, 0.3002]], "relaxed_in": "r²SCAN", "starting_structure": "a calculated one from the Materials Project"}, "ground_state": {"method": "r²SCAN", "program": "our DFT code", "energy_above_hull_meV_per_atom": 0, "magnetic_order": "ferromagnetic"}, "run_times": {"this_property": ["Our DFT code, r²SCAN single point with Bader charges (20 atoms, 1,250 k-points, spin-polarised): 5.7 min on 16 vCPUs (Intel Xeon)."]}}